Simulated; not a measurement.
{"formula": "AgInSe2", "space_group": "R3m", "property": "Seebeck coefficient against doping and temperature", "of": {"carriers": "holes"}, "method": {"name": "Boltzmann equation at a constant relaxation time, on HSE06's bands with spin–orbit coupling, as our own script fitted them to its levels and r²SCAN's", "program": "The DFT code and BoltzTraP2 26.3.1", "known_error": "In our tests on five undoped semimetals at 300 K, it had the wrong sign in two, and missed the measured coefficients by 8 to 79 μV/K, while it gave another, Fe₂VAl, a false gap of about 1 eV. In later tests with the DFT code on ScAs and WSi₂, whose bands overlap by over 1 eV, it had the right signs, and missed their small coefficients by up to 7 μV/K. Our only test on a doped crystal whose bands overlap by over 0.1 eV in r²SCAN was Cu₃SbSe₄, which is really a semiconductor, and there it missed measured coefficients by up to 370 μV/K."}, "notes": ["BoltzTraP2 interpolated the bands from 399 k-points that symmetry leaves distinct, and misses further points near the edges by about 3 meV.", "Each mass is that of one parabolic band with as many holes and the same conductivity or Seebeck coefficient. Those are of the holes alone, and count the undoped crystal's own among them.", "The values without an axis are for grains of all orientations side by side.", "While one sign of carrier conducts, the coefficient depends on how the relaxation time changes with energy, and not on its length. The second set of values has scattering in proportion to the density of states, which in doped crystals missed measurements by more, nearly always falling short, and sometimes had the wrong sign. Among undoped semimetals it had the measured sign in CoSi, NbP, NbAs, TaAs and ScAs, but on r²SCAN's bands not in Fe₂VAl.", "Doping only moves the Fermi level in the static crystal's bands, which is crude at 10²¹ per cm³. Phonon drag and polarons are left out, and whether the crystal can be so doped or so heated isn't calculated.", "The remaining notes are on the crystal's structure and ground state.", "r²SCAN+rVV10 puts Cu's and Ag's filled d levels too high, so such a compound's gap is typically 0.6 to 1.1 eV too narrow, and can close."], "caution": "Some of these results are doubtful; see the notes after them.", "structure": {"cell": {"a": 4.316, "c": 20.672}, "sites": [["Ag", "3a", 0, 0, 0], ["In", "3a", 0, 0, 0.4814], ["Se", "3a", 0, 0, 0.36], ["Se", "3a", 0, 0, 0.8666]], "relaxed_in": "r²SCAN+rVV10", "starting_structure": "a calculated one from the Alexandria database"}, "values": {"net_doping_per_cm3": [1e+18, 1e+19, 1e+20, 1e+21], "seebeck_coefficient_microvolt_per_K": {"300 K": [-23, -8, 90, 35], "600 K": [-19, -14, 44, 69], "900 K": [-15, -11, 24, 90]}, "seebeck_coefficient_with_scattering_by_density_of_states_microvolt_per_K": {"300 K": [-73, -62, 16, 26], "600 K": [-120, -117, -77, 55], "900 K": [-109, -108, -94, 57]}, "seebeck_coefficient_by_axis_microvolt_per_K": {"a": {"300 K": [-13, 2, 97, 35], "600 K": [-6, 0, 57, 70], "900 K": [-2, 2, 38, 91]}, "c": {"300 K": [-85, -73, 25, 30], "600 K": [-100, -97, -55, 59], "900 K": [-90, -89, -70, 66]}}, "conductivity_over_relaxation_time_1e18_per_ohm_m_s": {"300 K": [4.4, 4.4, 5.8, 39], "600 K": [10, 10, 10, 39], "900 K": [16, 16, 15, 39]}, "conductivity_over_relaxation_time_by_axis_1e18_per_ohm_m_s": {"a": {"300 K": [5.7, 5.7, 7.9, 54], "600 K": [13, 13, 13, 54], "900 K": [20, 20, 20, 54]}, "c": {"300 K": [1.9, 1.8, 1.8, 8.7], "600 K": [4.4, 4.3, 3.6, 8.2], "900 K": [6.8, 6.7, 5.9, 8.2]}}, "undoped_seebeck_coefficient_microvolt_per_K": {"300 K": -25, "600 K": -20, "900 K": -15}, "undoped_seebeck_coefficient_with_scattering_by_density_of_states_microvolt_per_K": {"300 K": -74, "600 K": -120, "900 K": -109}, "undoped_seebeck_coefficient_by_axis_microvolt_per_K": {"a": {"300 K": -15, "600 K": -6, "900 K": -2}, "c": {"300 K": -86, "600 K": -100, "900 K": -91}}, "undoped_conductivity_over_relaxation_time_1e18_per_ohm_m_s": {"300 K": 4.5, "600 K": 10, "900 K": 16}, "undoped_conductivity_over_relaxation_time_by_axis_1e18_per_ohm_m_s": {"a": {"300 K": 5.7, "600 K": 13, "900 K": 20}, "c": {"300 K": 1.9, "600 K": 4.4, "900 K": 6.8}}, "undoped_carriers_of_each_sign_per_cm3": {"300 K": 3.7e+19, "600 K": 9.1e+19, "900 K": 1.4e+20}, "fermi_level_below_the_valence_band_top_eV": {"300 K": [0.02, 0.02, 0.06, 0.25], "600 K": [0.01, 0.01, 0.04, 0.24], "900 K": [-0.01, -0.01, 0.02, 0.24]}, "conductivity_mass_in_electron_masses": {"300 K": [0.52, 0.52, 0.59, 0.72], "600 K": [0.66, 0.66, 0.68, 0.73], "900 K": [0.7, 0.7, 0.71, 0.75]}, "seebeck_mass_in_electron_masses": {"300 K": [1.2, 1.2, 1.3, 1.2], "600 K": [1.4, 1.4, 1.4, 1.2], "900 K": [1.3, 1.3, 1.3, 1.2]}, "highest_power_factor_over_relaxation_time_1e10_W_per_m_K2_s": {"300 K": 11, "600 K": 22, "900 K": 31}, "doping_at_that_power_factor_per_cm3": {"300 K": 4e+20, "600 K": 6e+20, "900 K": 9e+20}, "seebeck_coefficient_at_that_power_factor_microvolt_per_K": {"300 K": 81, "600 K": 96, "900 K": 93}, "with_a_coefficient_of_at_least_100_microvolt_per_K": {"highest_power_factor_over_relaxation_time_1e10_W_per_m_K2_s": {"600 K": 22, "900 K": 30}, "doping_at_that_power_factor_per_cm3": {"600 K": 5e+20, "900 K": 7e+20}, "seebeck_coefficient_at_that_power_factor_microvolt_per_K": {"600 K": 100, "900 K": 100}}, "overlap_of_these_bands_eV": 0.01}, "ground_state": {"method": "r²SCAN+rVV10", "program": "dft", "energy_above_hull_meV_per_atom": 84, "magnetic_order": "none"}, "notes_on_the_results": {"notes": ["The bands are r²SCAN's, corrected by a fit to HSE06's own levels at 83 k-points. Near the edges the fit misses a point that is left out of it by about 21 meV, on average.", "The bands have next to no gap or overlap, against an overlap of 0.15 eV in r²SCAN with spin–orbit coupling. A narrow gap or an overlap can change much with the method, and these results with it.", "Within 0.3 eV of their top, the valence bands have maxima at a point near k = (0, 0, 0.84) (2 valleys), at the zone-boundary point k = (0, 0, 1.5) (one valley, in one spin–orbit branch, 0.04 eV lower) and at Γ (one valley, 0.04 eV lower). Here k is in the reciprocal axes of the conventional cell. Near the valence band's top the fit misses one of HSE06's own levels by 50 meV, so a valley there may be only the fit's, and the holes' masses and coefficients may be well off. Near the conduction band's bottom the fit misses one of HSE06's own levels by 33 meV. Valleys with a barrier of under 15 meV between them count as one. Where the coupling parts the spins, a valley that is named for a point may lie beside it.", "If the real crystal has a gap, even HSE06 may leave it too narrow or closed, since the structure was relaxed without one, which can move the bonds that set it.", "The undoped crystal's own electrons and holes change the coefficient by 10 μV/K or more up to 10²⁰ per cm³ at 300 K, up to 10²⁰ at 600 K and up to 10²⁰ at 900 K, and the second set's often at heavier doping and lower temperature too. Those values, of which some even have their sign reversed, hang on the overlap, and on giving electrons and holes the same relaxation time.", "The undoped values hang on the overlap, and the coefficient above all on the assumption that electrons and holes have the same relaxation time.", "The highest power factor is sought among the dopings of 10¹⁷ to 10²¹ per cm³ that give the coefficient the carriers' own sign, and leave the Fermi level within 0.5 eV of the overlap. At 300, 600 and 900 K its coefficient is under 100 μV/K in size, so the carriers' own conduction of heat would leave a poor thermoelectric.", "The remaining notes are on the crystal's structure and ground state.", "The crystal lies 84 meV per atom above another structure of this formula, a measured one (COD 1509409) in space group I-42d."]}, "run_times": {"this_property": ["r²SCAN single point, 2 runs (4 atoms): 6 s (108 k-points) and 27 s (2,048 k-points) on 4 vCPUs (AMD EPYC).", "r²SCAN single point with band energies, 3 runs (4 atoms, 500 k-points): from 8 s (bands at 11 k-points) to 20 s (bands at 213 k-points) on 4 vCPUs (AMD EPYC), summing to 37 s.", "r²SCAN single point with band energies (4 atoms, 500 k-points, bands at 663 k-points): 13 s on 16 vCPUs (AMD EPYC).", "r²SCAN+SOC single point with band energies, 7 runs (4 atoms, 500 k-points): from 12 s (bands at 10 k-points) to 34 s (bands at 185 k-points) on 16 vCPUs (Intel Xeon), summing to 2.9 min.", "Gaussian-process model of a hybrid's correction to the bands, 5 runs: 1 to 3 s each on 4 vCPUs (AMD EPYC), summing to 10 s.", "HSE06+SOC single point with band energies, 4 runs (4 atoms, 64 k-points, light settings): from 2.0 min (bands at 22 k-points) to 3.2 min (bands at 17 k-points) on 16 vCPUs (Intel Xeon), summing to 9.6 min.", "BoltzTraP2, band interpolation and Boltzmann transport (4 atoms, 8 bands, 399 irreducible k-points): 19 s on 4 vCPUs (AMD EPYC).", "BoltzTraP2, band interpolation and search for valleys (4 atoms, 8 bands, 399 irreducible k-points): 17 s on 4 vCPUs (AMD EPYC).", "Together these used 3.5 vCPU-hours."]}}